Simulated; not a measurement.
{"formula": "MnFe(PO4)2", "space_group": "Pmn2_1", "property": "a calculation that gave no result", "of": {"calculation": "a switching path"}, "method": {"name": "a switching path, for the crystal as relaxed in r²SCAN+U (U = 1.7 eV on Mn and 2.5 eV on Fe)", "program": "The DFT code for the ground state"}, "notes": ["The remaining notes are on the crystal's structure and ground state.", "In our tests on oxides, the gap in r²SCAN with a U missed measured ones by 0.5 eV on average, and was about as often too wide as too narrow.", "r²SCAN+U can choose the wrong magnetic order, or give one to a crystal that really has none."], "structure": {"cell": {"a": 5.898, "b": 9.765, "c": 4.81}, "sites": [["Mn", "2a", 0, 0.0354, 0], ["Fe", "2a", 0, 0.5249, 0.377], ["P", "2a", 0, 0.3446, 0.8255], ["P", "2a", 0, 0.8487, 0.5205], ["O", "2a", 0, 0.1914, 0.7655], ["O", "2a", 0, 0.3688, 0.136], ["O", "2a", 0, 0.6951, 0.5708], ["O", "2a", 0, 0.8735, 0.2061], ["O", "4b", 0.2021, 0.4189, 0.6777], ["O", "4b", 0.2035, 0.9185, 0.6665]], "relaxed_in": "r²SCAN+U (U = 1.7 eV on Mn and 2.5 eV on Fe)", "starting_structure": "a calculated one from the Alexandria database"}, "ground_state": {"method": "r²SCAN+U", "program": "dft", "energy_above_hull_meV_per_atom": 11, "magnetic_order": "antiferromagnetic"}, "notes_on_the_results": {"notes": ["The polarisation would be the change from a reference, a non-polar structure halfway to the reversed crystal, and each one that DFT was given couldn't be relaxed, or changed too far as it relaxed."]}, "run_times": {"this_calculation": ["r²SCAN+U relaxation, 6 runs (24 atoms, spin-polarised): from 19 s (64 k-points, 3 steps) to 69 s (36 k-points, 22 steps) on 16 vCPUs (AMD EPYC), summing to 3.7 min."]}}